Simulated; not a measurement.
{"formula": "Ca5Ag4Sn", "space_group": "P4/mmm", "property": "optical response and colour of a metal", "method": {"name": "r²SCAN", "program": "dft", "known_error": "In our tests on 21 metals, its reflectance near 633 nm missed the measured one by 4 percentage points in the median, but by 19 to 28 in copper, TiN and AuAl₂, and in an earlier test by 38 in VN."}, "notes": ["The spectrum is that of independent particles, without local fields or spin–orbit coupling. The free electrons' damping isn't calculated, but taken as 0.1 eV. The transitions between bands are smeared by 0.1 eV, and their lifetimes, which would smooth peaks and dips, are left out.", "A reflectance is a flat surface's at normal incidence, and the colour is that of its mirror reflection in daylight. They and ε are means over polarisations. The film is free-standing and has that mean ε, and the sunlight is AM1.5G. The sphere is far smaller than the wavelength, and a value for a range is a mean over photon energy.", "r²SCAN puts the filled d bands of Ag too high, so any transitions from them begin too low, in a true metal by some tenths of an eV.", "The lowest plasmon is taken as the first energy at which ε₁ rises through zero with an ε₂ under 2, or under 5 if that zero is sharp. The strongest peak of energy loss can lie far higher. Over 8 eV ε₁ often grazes zero, so the plasmon can be many eV wide, and another zero could have counted. Its energy hasn't been tested against measurement."], "values": {"unscreened_plasma_energy_of_free_electrons_eV": 5.4, "least_unscreened_plasma_energy_over_polarisations_eV": 3.67, "polarisation_of_plasmon_and_onset": "across c", "lowest_plasmon_eV": 10.32, "interband_onset_eV": null, "reflectance_percent": {"450 nm": 49, "550 nm": 56, "633 nm": 68, "650 nm": 69}, "permittivity_at_633_nm": {"ε1": -8.1, "ε2": 6.7}, "interband_ε2": {"0.5 eV": 53, "0.75 eV": 18, "1 eV": 15, "1.25 eV": 14, "1.5 eV": 9.9, "2 eV": 6.0, "3 eV": 5.3, "5 eV": 3.4}, "plasmonic_quality_−ε1/ε2_at_633_nm": 1.2, "colour_CIELAB": {"L*": 80, "a*": 5, "b*": 7, "C*": 9}, "sunlight_absorbed_by_an_opaque_piece_percent": 30, "daylight_through_a_10_nm_film_percent": 50, "width_of_hyperbolic_range_eV": 0.0, "absorption_of_a_small_sphere_in_water_um2_per_um3": {"400 to 700 nm": 39, "700 to 1350 nm": 5.4}, "mean_interband_ε2_from_800_to_2500_nm": 18}, "structure": {"cell": {"a": 3.696, "c": 18.769}, "sites": [["Ca", "1a", 0, 0, 0], ["Ca", "2g", 0, 0, 0.195], ["Ca", "2g", 0, 0, 0.3916], ["Ag", "2h", 0.5, 0.5, 0.0966], ["Ag", "2h", 0.5, 0.5, 0.2916], ["Sn", "1d", 0.5, 0.5, 0.5]], "relaxed_in": "r²SCAN", "starting_structure": "a calculated one from the Alexandria database"}, "ground_state": {"method": "r²SCAN", "program": "dft", "energy_above_hull_meV_per_atom": 65, "magnetic_order": "none"}, "notes_on_the_results": {"notes": ["The free electrons' plasma energy is 5.40 eV (6.1 across c and 3.7 along c). The plasmon is given for light polarised across c, where the crystal conducts best. That polarisation's ε₁ first rises through zero at 6.91 eV, but with an ε₂ of 2.4 that is too damped to count as a plasmon. With such a loss a zero counts only if its width is under a fifth of its energy, and this one's width is 3.18 eV. The lowest zero that is sharp, or has little loss, is the plasmon at 10.32 eV.", "Up to 8 eV, the mean ε₂ of the transitions between bands has a local peak of 7.5 at 2.5 eV. For light polarised across c, the ε₂ of the transitions between bands is already over 1 at 0.3 eV, the lowest energy that is looked at, so no onset is given. A clear window, in which it stays under 1 just above the plasmon, is looked for only where the plasmon lies under 5 eV.", "At 633 nm, depending on the polarisation, it reflects 69% across c and 66% along c, a contrast of 3 points.", "Between 0.5 and 5 eV, a small sphere of it in water absorbs with its most prominent peak at 3.54 eV, where its cross-section for each volume is 88 μm² per μm³ and ε is −2.5 + 3.5i for the polarisation that absorbs most. The sphere's plasmon needs ε₁ near −3.5 and a small ε₂.", "From 4.95 eV to 5.40 eV, ε₁ is negative for one polarisation and positive for another, and that is the widest of several such stretches. But to count as hyperbolic it has to be larger in size than ε₂ in both, and no such range is 0.05 eV wide. Within that stretch it comes nearest at 5.33 eV, where ε is −0.42 + 3.5i across c and 0.54 + 4.4i along c."]}, "run_times": {"this_property": ["r²SCAN single point with independent-particle optics (10 atoms, 288 k-points, 169 bands, k·p interpolation between the k-points): 2.4 min on 4 vCPUs (AMD EPYC)."]}}